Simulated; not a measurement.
{"formula": "LiRa2AlS4", "space_group": "P2_1/m", "property": "electric field gradients and quadrupole couplings", "method": {"name": "r²SCAN+rVV10", "program": "dft", "known_error": "In our tests on 74 crystals, 83 quadrupole couplings of various elements lay typically 10% from the measured ones, and within 25% four times in five, though small ones can be far off."}, "notes": ["The gradients are for atoms at rest. Vzz is the tensor's principal value of largest size. A coupling is the size of eQVzz/h, for the isotope's tabulated quadrupole moment Q (Stone, IAEA, INDC(NDS)-0833, 2021). A site's number counts its element's sites in the structure's order.", "We haven't compared a gradient at Ra1 and Ra2 with measurement, so the known error doesn't cover it.", "The values leave out spin–orbit coupling.", "The remaining notes are on the crystal's structure and ground state.", "Nearly all the compounds of Ra from which the hull is built are copies of like elements' compounds, so a missing competing phase is likelier than usual.", "The gap in r²SCAN+rVV10 is typically 20 to 30% too narrow, by our tests."], "caution": "Some of these results are doubtful; see the notes after them.", "values": {"sites": {"Li": {"Vzz_1e21_V_per_m2": -0.086, "asymmetry": 0.34, "isotope": "7Li", "quadrupole_coupling_size_MHz": 0.083, "highest_NQR_line_MHz": 0.042}, "Ra1": {"Vzz_1e21_V_per_m2": 4.95, "asymmetry": 0.08}, "Ra2": {"Vzz_1e21_V_per_m2": -7.17, "asymmetry": 0.01}, "Al": {"Vzz_1e21_V_per_m2": 0.33, "asymmetry": 0.87, "Vzz_axis": "along b", "isotope": "27Al", "quadrupole_coupling_size_MHz": 1.17, "highest_NQR_line_MHz": 0.317}, "S1": {"Vzz_1e21_V_per_m2": 6.13, "asymmetry": 0.02, "isotope": "33S", "quadrupole_coupling_size_MHz": 10.3, "highest_NQR_line_MHz": 5.14}, "S2": {"Vzz_1e21_V_per_m2": 5.8, "asymmetry": 0.29, "isotope": "33S", "quadrupole_coupling_size_MHz": 9.73, "highest_NQR_line_MHz": 4.93}, "S3": {"Vzz_1e21_V_per_m2": 4.74, "asymmetry": 0.26, "isotope": "33S", "quadrupole_coupling_size_MHz": 7.96, "highest_NQR_line_MHz": 4.02}}}, "structure": {"cell": {"a": 7.367, "b": 7.031, "c": 8.359, "beta": 106.45}, "sites": [["Li", "2e", 0.2095, 0.25, 0.3035], ["Ra", "2e", 0.7348, 0.25, 0.4339], ["Ra", "2e", 0.7563, 0.25, 0.9402], ["Al", "2e", 0.2127, 0.25, 0.8002], ["S", "2e", 0.3782, 0.25, 0.0746], ["S", "2e", 0.3888, 0.25, 0.6151], ["S", "4f", 0.0119, 0.0038, 0.7449]], "relaxed_in": "r²SCAN+rVV10", "starting_structure": "a guess, made by putting other elements into another crystal's structure, with its cell estimated from like compounds, by learned potentials and a fit to DFT's volumes"}, "ground_state": {"method": "r²SCAN+rVV10", "program": "dft", "energy_above_hull_meV_per_atom": 0, "magnetic_order": "none"}, "notes_on_the_results": {"notes": ["By Löwdin's projections, Al's p orbital along the axis of Vzz holds 0.54 electrons, and the two across it 0.56 each on average. These counts move charge from anions to cations, so they compare only between sites with like neighbours, and to about 0.03 electron. In our tests an imbalance of under 0.2 electron followed the gradient poorly.", "Where the asymmetry is near 1, Vzz's sign and axis say little."]}, "run_times": {"this_property": ["r²SCAN+rVV10 single point with electric field gradients (16 atoms, 96 k-points): 14 s on 16 vCPUs (Intel Xeon).", "r²SCAN+rVV10 single point (16 atoms, 96 k-points): 9 s on 16 vCPUs (AMD EPYC).", "Together these used 6.1 vCPU-minutes."]}}